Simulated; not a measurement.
{"formula": "ThCo2GeC", "space_group": "Cmcm", "property": "electric field gradients and quadrupole couplings", "method": {"name": "r²SCAN", "program": "dft", "known_error": "In our tests on 74 crystals, none a known magnet or with a U, 83 quadrupole couplings lay typically 10% from the measured ones, but small ones can be far off, and in four salts with nearly degenerate d orbitals Fe's Mössbauer splittings were mostly 1.6 to 3 times too large."}, "notes": ["The gradients are for atoms at rest. Vzz is the tensor's principal value of largest size. A coupling is the size of eQVzz/h, for the isotope's tabulated quadrupole moment Q (Stone, IAEA, INDC(NDS)-0833, 2021).", "Spin–orbit coupling is left out, which can move the gradients at and beside Th. In our tests it moved some heavy elements' by next to nothing, and Bi's in Bi₂Se₃ by over half.", "We haven't compared a gradient at Th with measurement, so the known error doesn't cover it.", "The gradients are those of the magnetic state, whose order, uneven filling of the orbitals or slight distortion can give a site a gradient or an asymmetry that the structure's symmetry forbids. Where it makes a site's atoms differ, the largest is given. An NQR line leaves out the hyperfine field of that order, which would split it.", "The remaining notes are on the crystal's structure and ground state.", "r²SCAN puts the magnetic metals Cr, Fe and Co too low in energy beside many of their compounds, so one that has been made can seem unstable, most of all where that element is among its competing phases.", "r²SCAN can give a metal moments that are too large, or that the real one lacks, and can choose the wrong order."], "caution": "Some of these results are doubtful; see the notes after them.", "structure": {"cell": {"a": 3.904, "b": 10.958, "c": 6.843}, "sites": [["Th", "4c", 0, 0.4404, 0.25], ["Co", "8f", 0, 0.1592, 0.056], ["Ge", "4c", 0, 0.7226, 0.25], ["C", "4a", 0, 0, 0]], "relaxed_in": "r²SCAN", "starting_structure": "a calculated one from the Alexandria database"}, "values": {"sites": {"Th": {"Vzz_1e21_V_per_m2": -21.5, "asymmetry": 0.5, "isotope": "229Th", "quadrupole_coupling_size_MHz": 1620, "highest_NQR_line_MHz": 465}, "Co": {"Vzz_1e21_V_per_m2": 2.46, "asymmetry": 0.34, "Vzz_axis": "at 24° to its shortest bond (to C)", "isotope": "59Co", "quadrupole_coupling_size_MHz": 25.0, "highest_NQR_line_MHz": 5.3}, "Ge": {"Vzz_1e21_V_per_m2": -3.37, "asymmetry": 0.69, "isotope": "73Ge", "quadrupole_coupling_size_MHz": 16.0, "highest_NQR_line_MHz": 2.56}, "C": {"Vzz_1e21_V_per_m2": -2.4, "asymmetry": 0.36}}}, "ground_state": {"method": "r²SCAN", "program": "dft", "energy_above_hull_meV_per_atom": 40, "magnetic_order": "antiferromagnetic"}, "notes_on_the_results": {"notes": ["By Löwdin's projections, Co's d orbitals hold 7.81 electrons, and dxy + dx²−y² − (dxz + dyz)/2 − dz² is +0.25, with z along the axis of Vzz. These counts move charge from anions to cations, so they compare only between sites with like neighbours, and to about 0.03 electron. A positive imbalance makes Vzz more positive, but uneven p orbitals, which aren't counted, often outweigh it.", "At Th, Ge and C, a coarser mesh of k-points may change the gradient by up to a quarter, or by 0.04 × 10²¹ V/m² where it is small.", "The remaining notes are on the crystal's structure and ground state.", "In its magnetic order, a distortion strains the crystal by up to 0.2%, which is averaged out in the structure that is given."]}, "run_times": {"this_property": ["r²SCAN single point with electric field gradients, 2 runs (20 atoms, spin-polarised): 2.4 min (336 k-points) and 5.0 min (630 k-points) on 16 vCPUs (Intel Xeon).", "r²SCAN single point (20 atoms, 336 k-points, spin-polarised): 2.8 min on 16 vCPUs (Intel Xeon).", "Together these used 2.7 vCPU-hours."]}}